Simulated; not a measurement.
{"material": "amorphous SiO₂/largely crystalline HfO₂ with an oxide layer of 75% Sc and 25% V", "family": "dipole layers between amorphous silica and largely crystalline hafnia", "design": {"dopant": "V", "codopant": "Sc", "share": 75}, "added_cations_1e14_per_cm2": {"Sc": 5.44, "V": 1.81}, "method": "Learned potentials made this structure. NEP89 quenched the two films, and PET-MAD relaxed them, and then, with every mass set to 25 u, melted the middle of the stack at 5000 K, held it at 3200 K for 4.5 ps, cooled it to 1400 K in 9 ps and then to 100 K, and relaxed it. r²SCAN at 500 eV (PAW, Γ point, dipole correction) then relaxed it for up to 12 steps, towards 0.12 eV/Å. Atoms tagged 0 stayed where the potentials put them, and those tagged 2 moved as one body. The undoped stacks' and crystalline oxides' values were calculated beforehand in the DFT code, with the same PAW files. A threshold shift is the vacuum step of a blank, which is the same stack with a layer of HfO₂, less this stack's.", "check_against_measurements": "This method missed its check: for six elements, differences between mean shifts were 0.32 V off, where 0.25 was allowed and predicting no change gives 0.44. That supports a large change's direction, and not its size. The other quantities are unchecked. Measured with Sc alone, in other stacks: −0.05 V for a whole film of its oxide, with fixed charge taken out (Adachi et al., ECS Transactions 11(4), 157, 2007). No measured shift was compared for V.", "limits": "There is no silicon channel, gate metal or fixed charge, and the layer was put at the interface by hand. The potentials have no explicit long-range electrostatics. PET-MAD's energies favour large dipoles more than r²SCAN's do, so it probably exaggerates differences between layers. The slab's free faces can set its gap. The melt's height is fixed by an assumed volume for each oxide, which the added thickness mostly repeats.", "note": "This is one small glass. Its step scatters from glass to glass by 0.6 to 1.2 V, depending on the layer, so only the mean of many is a prediction. A state's shares are as the DFT code divides it among the atoms, and another division would give other shares.", "zero_of_the_shifts": "The blank only adds HfO₂ to HfO₂, which should shift nothing, yet its vacuum step lies 0.26 ± 0.05 V from that of the stack with no layer, for an unknown cause. So the zero of these shifts is unsure by about that much, and those from the blank were mostly more negative than the measured ones. This layer's mean shift is negative from the blank and positive from the stack with no layer, so the calculation doesn't show which way it moves a threshold.", "threshold_shift_of_all_cells_V": {"mean": -0.195, "standard_error": 0.083, "cells": 126, "mean_from_the_stack_with_no_layer": 0.074}, "r2SCAN": {"vacuum_step_hafnia_less_silica_eV": -2.347, "slab_gap_eV": 2.626, "highest_filled_state_shares": {"O": 0.95, "Si": 0.04, "Hf": 0.0, "Sc": 0.01, "V": 0.0}, "lowest_empty_state_shares": {"O": 0.25, "Si": 0.01, "Hf": 0.03, "Sc": 0.01, "V": 0.7}, "threshold_shift_V": 1.34, "largest_force_left_eV_per_angstrom": 0.089, "dopants": {"Sc": {"effective_coordination_number": 4.79, "oxygen_bond_angstrom": 2.052, "share_of_its_oxygens_on_Si": 0.48, "share_of_its_oxygens_on_Hf": 0.6}, "V": {"effective_coordination_number": 3.88, "oxygen_bond_angstrom": 1.714, "share_of_its_oxygens_on_Si": 0.38, "share_of_its_oxygens_on_Hf": 0.38}}, "Si_O_Si_bridges": 39, "oxygens_on_one_Si": 17, "O_O_bonds": 0}, "structure_from_the_learned_potentials": {"cell_angstrom": [10.5, 10.5, 29.0], "elements": "O Si O Si O O O O O O Si O Si O O O O Si O Si O O O Si O O Si O O O O Si Si Si O O Si O Si O O O O O O O Si Si Si O Si O Si Si O Si O O O O Si O Si Si O O O O O O Si O O Hf O O Hf Hf Hf Hf O Hf O O Hf O Hf Hf Hf Hf O Hf O O O Hf O O Hf Hf O O O O O O O O O O O Hf Hf O O O O O Hf O Hf Hf O Hf Hf O O O Hf O O O O O O O Hf O O O O O O O O O O O O Sc O V Sc V O O O Sc Sc O O O Sc Sc O O", "tags": "0111001110100100101001000110011000001110001100011101000001111011111110112112122221121222211112211221122221221212112122212112111222211211111212111111111111111111111111", "positions_angstrom": [[3.092, 1.121, 7.579], [6.763, 0.615, 13.393], [5.253, 5.815, 9.917], [4.891, 9.354, 11.995], [2.183, 6.984, 5.788], [3.866, 6.94, 7.828], [1.861, 2.28, 9.485], [0.285, 6.726, 10.526], [8.089, 4.674, 15.46], [9.058, 6.115, 8.497], [2.318, 9.766, 10.956], [5.565, 9.463, 7.42], [1.804, 0.98, 8.544], [0.411, 4.44, 9.281], [3.583, 2.873, 5.765], [0.832, 9.074, 6.426], [7.861, 3.775, 10.574], [8.568, 6.41, 6.986], [1.828, 10.156, 9.469], [7.041, 9.083, 7.982], [3.903, 4.361, 8.062], [9.562, 9.005, 14.178], [1.005, 6.893, 8.099], [4.42, 4.039, 6.548], [9.868, 6.897, 6.097], [5.36, 7.926, 11.458], [7.632, 10.258, 10.625], [9.535, 0.22, 5.418], [8.294, 2.97, 8.047], [1.033, 3.34, 11.768], [3.909, 10.193, 11.029], [8.001, 0.454, 5.951], [0.483, 0.132, 6.153], [3.167, 1.306, 5.974], [6.786, 10.088, 5.213], [8.024, 4.979, 6.364], [4.797, 5.769, 14.288], [9.404, 4.961, 12.553], [7.985, 4.602, 11.969], [7.524, 7.674, 7.228], [7.779, 2.079, 5.772], [0.487, 0.898, 7.6], [7.133, 9.111, 9.593], [5.437, 4.384, 14.976], [7.997, 10.326, 7.48], [5.934, 3.531, 6.754], [3.774, 6.914, 6.184], [8.367, 2.565, 9.629], [1.046, 1.794, 15.645], [2.385, 8.173, 11.147], [7.532, 3.424, 6.696], [4.746, 5.669, 12.663], [3.947, 5.738, 8.935], [5.308, 9.598, 5.823], [4.627, 8.132, 5.472], [0.841, 7.464, 6.575], [4.285, 0.281, 5.406], [7.483, 1.228, 9.98], [6.441, 10.239, 11.914], [9.867, 2.192, 10.071], [0.705, 3.132, 10.227], [4.343, 5.45, 5.72], [0.061, 6.01, 9.105], [5.593, 6.325, 11.428], [7.13, 5.957, 11.734], [1.771, 6.026, 12.568], [2.583, 1.249, 15.394], [2.734, 5.845, 10.02], [5.51, 1.572, 13.626], [1.712, 0.873, 5.341], [1.817, 6.666, 11.12], [1.358, 10.384, 12.107], [3.738, 3.138, 21.78], [6.409, 1.359, 17.883], [5.036, 8.992, 16.294], [8.938, 8.384, 23.735], [3.268, 6.59, 19.628], [10.235, 3.133, 23.363], [2.324, 8.385, 22.262], [4.987, 3.133, 23.365], [6.459, 10.133, 21.973], [4.39, 9.836, 19.71], [1.14, 1.876, 17.307], [8.988, 6.632, 21.777], [8.41, 9.991, 19.382], [8.938, 1.386, 23.735], [10.235, 6.632, 23.363], [10.236, 10.132, 23.364], [7.572, 1.383, 22.259], [1.262, 3.382, 18.884], [5.036, 7.894, 19.774], [4.304, 3.346, 19.716], [6.317, 10.016, 18.923], [8.987, 10.132, 21.778], [3.689, 8.386, 23.738], [8.435, 3.294, 19.594], [3.295, 3.38, 18.058], [3.689, 4.89, 23.739], [2.323, 4.886, 22.263], [9.7, 6.35, 19.666], [6.232, 6.804, 17.342], [0.879, 4.883, 23.785], [3.689, 1.386, 23.738], [8.939, 4.885, 23.736], [1.21, 6.635, 21.974], [9.538, 3.136, 17.984], [8.989, 3.134, 21.777], [6.132, 8.382, 23.783], [0.882, 8.147, 16.528], [6.46, 3.133, 21.974], [2.244, 1.934, 19.973], [4.986, 10.132, 23.364], [10.071, 10.423, 12.952], [7.941, 8.018, 19.964], [6.131, 1.383, 23.786], [4.968, 5.306, 19.586], [1.21, 3.134, 21.976], [1.21, 10.135, 21.975], [7.573, 4.883, 22.26], [7.978, 1.368, 20.128], [2.322, 1.385, 22.263], [9.889, 4.543, 16.506], [0.991, 6.978, 19.326], [7.572, 8.384, 22.26], [1.468, 8.727, 18.358], [5.904, 6.956, 14.649], [2.513, 4.721, 20.135], [3.738, 10.134, 21.779], [4.986, 6.632, 23.363], [6.459, 6.633, 21.972], [3.738, 6.636, 21.779], [7.727, 5.158, 20.119], [7.956, 8.544, 16.257], [0.881, 8.384, 23.787], [0.148, 5.934, 15.181], [10.254, 9.5, 18.946], [6.46, 6.632, 19.263], [4.749, 1.382, 19.324], [2.659, 8.529, 20.197], [0.881, 1.383, 23.787], [9.17, 6.105, 17.75], [6.131, 4.882, 23.785], [3.052, 10.032, 18.223], [0.552, 3.28, 15.117], [3.035, 7.182, 17.785], [3.385, 5.959, 14.983], [7.296, 2.173, 15.824], [6.695, 10.102, 14.659], [10.441, 0.765, 15.022], [3.154, 1.425, 17.532], [4.932, 1.203, 16.631], [6.971, 3.576, 14.84], [0.66, 4.588, 13.249], [6.267, 7.963, 16.046], [8.244, 0.437, 17.563], [7.287, 3.626, 13.135], [10.273, 4.471, 19.943], [2.015, 6.33, 16.279], [8.462, 0.1, 15.572], [9.015, 9.929, 11.326], [6.541, 3.175, 18.75], [4.352, 9.415, 13.475], [4.435, 0.334, 14.855], [9.709, 7.646, 15.612], [8.329, 1.024, 13.39], [1.187, 4.826, 17.413]]}, "structure_after_r2SCAN": {"cell_angstrom": [10.5, 10.5, 29.0], "elements": "O Si O Si O O O O O O Si O Si O O O O Si O Si O O O Si O O Si O O O O Si Si Si O O Si O Si O O O O O O O Si Si Si O Si O Si Si O Si O O O O Si O Si Si O O O O O O Si O O Hf O O Hf Hf Hf Hf O Hf O O Hf O Hf Hf Hf Hf O Hf O O O Hf O O Hf Hf O O O O O O O O O O O Hf Hf O O O O O Hf O Hf Hf O Hf Hf O O O Hf O O O O O O O Hf O O O O O O O O O O O O Sc O V Sc V O O O Sc Sc O O O Sc Sc O O", "tags": "0111001110100100101001000110011000001110001100011101000001111011111110112112122221121222211112211221122221221212112122212112111222211211111212111111111111111111111111", "positions_angstrom": [[3.092, 1.121, 7.579], [6.778, 0.775, 13.218], [5.285, 5.833, 9.857], [4.927, 9.413, 11.903], [2.183, 6.984, 5.788], [3.866, 6.94, 7.828], [1.838, 2.271, 9.492], [0.311, 6.765, 10.518], [8.15, 4.888, 15.302], [9.058, 6.115, 8.497], [2.371, 9.811, 10.895], [5.565, 9.463, 7.42], [1.804, 0.98, 8.544], [0.409, 4.459, 9.316], [3.583, 2.873, 5.765], [0.832, 9.074, 6.426], [7.824, 3.824, 10.505], [8.568, 6.41, 6.986], [1.833, 10.128, 9.414], [7.041, 9.083, 7.982], [3.903, 4.361, 8.062], [9.628, 9.272, 13.998], [1.005, 6.893, 8.099], [4.42, 4.039, 6.548], [9.868, 6.897, 6.097], [5.366, 7.976, 11.378], [7.658, 10.288, 10.555], [9.535, 0.22, 5.418], [8.294, 2.97, 8.047], [1.061, 3.325, 11.778], [3.958, 10.232, 10.91], [8.001, 0.454, 5.951], [0.483, 0.132, 6.153], [3.167, 1.306, 5.974], [6.786, 10.088, 5.213], [8.024, 4.979, 6.364], [4.884, 5.933, 14.176], [9.437, 5.009, 12.412], [8.004, 4.708, 11.848], [7.524, 7.674, 7.228], [7.779, 2.079, 5.772], [0.487, 0.898, 7.6], [7.149, 9.102, 9.585], [5.488, 4.567, 14.929], [7.997, 10.326, 7.48], [5.934, 3.531, 6.754], [3.774, 6.914, 6.184], [8.356, 2.588, 9.616], [1.088, 2.023, 15.471], [2.41, 8.229, 11.148], [7.532, 3.424, 6.696], [4.838, 5.706, 12.57], [3.947, 5.738, 8.935], [5.308, 9.598, 5.823], [4.627, 8.132, 5.472], [0.841, 7.464, 6.575], [4.285, 0.281, 5.406], [7.46, 1.259, 9.935], [6.475, 10.276, 11.83], [9.841, 2.221, 10.128], [0.702, 3.141, 10.238], [4.343, 5.45, 5.72], [0.06, 6.028, 9.108], [5.649, 6.391, 11.333], [7.207, 6.093, 11.606], [1.86, 6.081, 12.533], [2.613, 1.479, 15.192], [2.75, 5.87, 10.016], [5.503, 1.707, 13.416], [1.712, 0.873, 5.341], [1.85, 6.724, 11.09], [1.443, 10.514, 12.018], [3.839, 3.45, 21.538], [6.489, 1.628, 17.639], [5.105, 9.201, 16.131], [9.04, 8.696, 23.493], [3.342, 6.886, 19.377], [10.336, 3.445, 23.121], [2.425, 8.698, 22.02], [5.088, 3.446, 23.123], [6.56, 10.446, 21.731], [4.464, 10.13, 19.464], [1.206, 2.116, 17.125], [9.089, 6.945, 21.535], [8.478, 10.28, 19.152], [9.039, 1.698, 23.493], [10.336, 6.945, 23.121], [10.338, 10.445, 23.122], [7.674, 1.696, 22.017], [1.329, 3.685, 18.679], [5.104, 8.191, 19.514], [4.395, 3.641, 19.47], [6.402, 10.305, 18.706], [9.088, 10.445, 21.536], [3.791, 8.699, 23.496], [8.506, 3.598, 19.37], [3.37, 3.661, 17.837], [3.79, 5.202, 23.497], [2.424, 5.199, 22.021], [9.783, 6.683, 19.424], [6.323, 7.03, 17.121], [0.981, 5.196, 23.543], [3.79, 1.699, 23.496], [9.04, 5.197, 23.494], [1.311, 6.948, 21.732], [9.648, 3.406, 17.799], [9.09, 3.446, 21.535], [6.233, 8.695, 23.541], [0.938, 8.419, 16.3], [6.562, 3.445, 21.732], [2.336, 2.225, 19.756], [5.088, 10.445, 23.122], [10.126, 10.679, 12.763], [8.013, 8.306, 19.73], [6.232, 1.696, 23.544], [5.042, 5.596, 19.342], [1.311, 3.446, 21.734], [1.311, 10.448, 21.733], [7.675, 5.196, 22.018], [8.078, 1.672, 19.899], [2.423, 1.697, 22.021], [9.955, 4.814, 16.318], [1.091, 7.253, 19.085], [7.674, 8.696, 22.018], [1.54, 9.008, 18.111], [5.987, 7.141, 14.463], [2.598, 5.015, 19.904], [3.839, 10.447, 21.537], [5.087, 6.945, 23.121], [6.56, 6.945, 21.73], [3.84, 6.949, 21.537], [7.806, 5.461, 19.89], [8.036, 8.769, 16.073], [0.982, 8.696, 23.545], [0.21, 6.166, 14.981], [10.301, 9.694, 18.731], [6.528, 6.917, 19.042], [4.829, 1.671, 19.09], [2.731, 8.83, 19.959], [0.982, 1.695, 23.545], [9.261, 6.395, 17.519], [6.232, 5.195, 23.543], [3.125, 10.314, 17.986], [0.598, 3.516, 14.981], [3.099, 7.476, 17.546], [3.482, 6.181, 14.85], [7.353, 2.35, 15.653], [6.738, 10.302, 14.513], [10.464, 1.034, 14.83], [3.222, 1.711, 17.314], [4.99, 1.434, 16.418], [7.017, 3.783, 14.732], [0.689, 4.686, 13.156], [6.343, 8.197, 15.835], [8.337, 0.692, 17.35], [7.256, 3.8, 13.036], [10.344, 4.806, 19.723], [2.066, 6.605, 16.054], [8.519, 0.307, 15.369], [9.072, 10.011, 11.213], [6.632, 3.458, 18.501], [4.38, 9.522, 13.376], [4.455, 0.514, 14.678], [9.766, 7.886, 15.39], [8.327, 1.228, 13.177], [1.272, 5.093, 17.203]]}, "run_times": ["melt and quench of 2 cells with the learned potential PET-MAD, 64 runs (166 atoms): 2,687 to 6,491 s each on 4 vCPUs (AMD EPYC, Intel Xeon).", "r²SCAN relaxation, 128 runs (166 atoms): 112 to 1,077 s each on 16 vCPUs (AMD EPYC, Intel Xeon).", "HSE06 single point, 4 runs (166 atoms): 555 to 1,062 s each on 16 vCPUs (AMD EPYC, Intel Xeon)."]}